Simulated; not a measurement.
{"series": "AlN with 12 X on cation sites, in a cell of 48 formula units, stress-free", "what_changes": "the element X", "about": "These values are gathered from the members' own records, and the series may have further members that aren't given here. A pair of members is compared in the methods that have both. The methods disagree on it if two put it in opposite orders, each by more than any stated margin, and it's otherwise too close to tell if one is within that margin. Signs are counted likewise. A percentage is null where the mean size is within the margin. Agreement between methods doesn't show that they're right.", "quantities": [{"quantity": "the rock salt phase's energy over the wurtzite phase's, in meV per formula unit"}, {"quantity": "the wurtzite phase's gap, in eV", "methods_and_checks": ["DFT, from structures that the learned potential PET-MAD proposed. Each semilocal functional has its own relaxations, and any other method is a single point on those of r²SCAN+rVV10. The gap counts a defect's level. The nearest checks against measurements follow. The HSE06 gap, against AlScN, AlBN, AlYN and ZnMgO films: 12% off on 13 values (mark 10%); the changes are 39% off; 7 of 8 go the right way. This missed our marks."], "agreement": {"margin": 0.03, "all methods": {"on_each_pair's_order": {"agree": 88, "disagree": 1, "too_close_to_tell": 2}}}}, {"quantity": "the barrier to uniform reversal by the layered hexagonal structure, in meV per formula unit"}, {"quantity": "the barrier on the lowest free path found, in meV per formula unit"}, {"quantity": "the polarisation that reverses by the layered hexagonal structure, in μC/cm²", "methods_and_checks": ["DFT, from structures that the learned potential PET-MAD proposed. Each semilocal functional has its own relaxations, and any other method is a single point on those of r²SCAN+rVV10. The nearest checks against measurements follow, for r²SCAN+rVV10. The polarisation, against the remanent one of AlScN, AlBN, AlYN, AlGdN, GaScN and ZnMgO films: 7% off on 15 values (mark 10%); the changes are 37% off; 6 of 6 go the right way. This met our marks."], "agreement": {"margin": 0.3, "all methods": {"on_each_pair's_order": {"agree": 57, "disagree": 0, "too_close_to_tell": 9}}}}]}